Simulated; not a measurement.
{"formula": "Rb2Pd(NO2)2Cl2", "space_group": "Cmce", "property": "electronic permittivity and Born charges", "method": {"name": "HSE06 perturbation theory, with the ions held, on the structure from r²SCAN", "program": "dft", "known_error": "In our tests of HSE06 on 19 crystals without moments, the electronic permittivity was typically 2% from the measured one, and at worst 35% too low."}, "notes": ["The indices and the reflectance, at normal incidence, hold well below the gap and above the vibrations, and the polarisability is by Clausius and Mossotti's relation. A single permittivity is a mean over directions, and the single index and the reflectance follow from the mean electronic permittivity. The principal indices are listed lowest first, and the birefringence is their spread.", "Tensors have x along a and y in the plane of a and b, and a Born tensor is that of the atom at its site's listed position, with a row for each direction of the field.", "The remaining notes are on the crystal's structure and ground state.", "In our tests on compounds of Rh, Ir, Pd, Pt or Au with oxygen or a halogen, the gap in r²SCAN was typically 30 to 50% narrower than HSE06's, which may itself be too wide."], "caution": "Some of these results are doubtful; see the notes after them.", "values": {"electronic_permittivity": 2.85, "refractive_index": 1.69, "principal_refractive_indices": [1.658, 1.7, 1.708], "birefringence": 0.051, "reflectance_below_the_gap": 0.066, "electronic_polarisability_Å3_per_formula_unit": 20.5, "electronic_permittivity_tensor": [[2.75, 0, 0], [0, 2.92, 0], [0, 0, 2.89]], "born_charges_e": [{"site": "Rb", "mean": 1.26, "tensor": [[1.28, 0, 0], [0, 1.27, 0.03], [0, 0.01, 1.22]]}, {"site": "Pd", "mean": 0.94, "tensor": [[1.04, 0, 0], [0, 0.89, 0.46], [0, 0.45, 0.9]]}, {"site": "N", "mean": 1.63, "tensor": [[1.59, 0, 0], [0, 1.75, -0.98], [0, -1.06, 1.56]]}, {"site": "Cl", "mean": -0.86, "tensor": [[-0.33, 0, 0], [0, -1.11, -0.27], [0, -0.25, -1.12]]}, {"site": "O", "mean": -1.25, "tensor": [[-1.53, -0.28, 0.25], [-0.5, -1.18, 0.55], [0.49, 0.61, -1.05]]}]}, "structure": {"cell": {"a": 15.186, "b": 7.646, "c": 7.745}, "sites": [["Rb", "8d", 0.3632, 0, 0], ["Pd", "4a", 0, 0, 0], ["N", "8d", 0.1332, 0, 0], ["Cl", "8f", 0, 0.2146, 0.2151], ["O", "16g", 0.1741, 0.104, 0.9075]], "relaxed_in": "r²SCAN", "starting_structure": "a measured one from the Crystallography Open Database"}, "ground_state": {"method": "r²SCAN", "program": "dft", "energy_above_hull_meV_per_atom": 48, "magnetic_order": "none"}, "notes_on_the_results": {"notes": ["The structure's stability wasn't tested in HSE06. In r²SCAN a vibration at Γ is imaginary, at 46i cm⁻¹."]}, "run_times": {"this_property": ["HSE06 single point (22 atoms, 3×3×3 k-mesh): 25 s on 16 vCPUs (AMD EPYC).", "HSE06 DFPT permittivity and Born charges with their ground state (22 atoms, 3×3×3 k-mesh, further k-points of its own for the field's response): 1.9 min on 32 vCPUs (AMD EPYC).", "Together these used 66 vCPU-minutes."]}}